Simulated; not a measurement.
{"formula": "CrPHS", "space_group": "R3m", "property": "Bader charges", "method": {"name": "r²SCAN+rVV10, with Bader's analysis of the density", "program": "our DFT code", "known_error": "In our tests on over 100 crystals, our DFT code's and VASP's mean charges of an element differed by 0.01 e in the median, and by about 0.3 e at most, in perchlorates, where our DFT code's match a calculation with all the electrons."}, "notes": ["A Bader charge is not an oxidation state: in a salt it's usually smaller, and in an alloy it also counts how the atoms share the space.", "Our own script averages the atoms' charges, and gives any maximum of the density on a bond between two like atoms of a non-metal or metalloid to those atoms."], "caution": "The crystal's structure or ground state is in some doubt; see the notes after the results.", "values": {"mean_charges_e": {"Cr": 1.05, "P": 0.13, "H": -0.48, "S": -0.7}, "mean_basin_volumes_Å3": {"Cr": 8.9, "P": 15.4, "H": 8.7, "S": 21.1}}, "structure": {"cell": {"a": 3.109, "c": 19.382}, "sites": [["Cr", "3a", 0, 0, 0], ["P", "3a", 0, 0, 0.4042], ["H", "3a", 0, 0, 0.4774], ["S", "3a", 0, 0, 0.26]], "relaxed_in": "r²SCAN+rVV10", "starting_structure": "a calculated one from the Alexandria database"}, "ground_state": {"method": "r²SCAN+rVV10", "program": "our DFT code", "energy_above_hull_meV_per_atom": 207, "magnetic_order": "none"}, "notes_on_the_results": {"notes": ["The remaining notes are on the crystal's structure and ground state.", "The crystal's relaxation began in space group Cm with 4 atoms in the primitive cell, and ended within 0.03 Å of the higher symmetry of space group R3m.", "At its size, the gap in r²SCAN+rVV10 is typically 20 to 40% too narrow, by our tests, and can be under half the real one."]}, "run_times": {"this_property": ["Our DFT code, r²SCAN+rVV10 single point with Bader charges (4 atoms, 720 k-points): 24 s on 4 vCPUs (Intel Xeon)."]}}